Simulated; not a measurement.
{"formula": "ZrTiN2", "space_group": "I4_1/amd", "property": "optical response and colour of a metal", "method": {"name": "r²SCAN", "program": "dft", "known_error": "In our tests on 21 metals, its reflectance near 633 nm missed the measured one by 4 percentage points in the median, but by 19 to 28 in copper, TiN and AuAl₂, and in an earlier test by 38 in VN."}, "notes": ["The spectrum is that of independent particles, without local fields or spin–orbit coupling. The free electrons' damping isn't calculated, but taken as 0.1 eV. The transitions between bands are smeared by 0.1 eV, and their lifetimes, which would smooth peaks and dips, are left out.", "A reflectance is a flat surface's at normal incidence, and the colour is that of its mirror reflection in daylight. They and ε are means over polarisations. The film is free-standing and has that mean ε, and the sunlight is AM1.5G. The sphere is far smaller than the wavelength, and a value for a range is a mean over photon energy.", "The lowest plasmon is taken as the first energy at which ε₁ rises through zero with an ε₂ under 2, or under 5 if that zero is sharp. The strongest peak of energy loss can lie far higher. Over 8 eV ε₁ often grazes zero, so the plasmon can be many eV wide, and another zero could have counted. Its energy hasn't been tested against measurement."], "caution": "The crystal's structure or ground state is in some doubt; see the notes after the results.", "structure": {"origin_choice": 2, "cell": {"a": 4.443, "c": 8.814}, "sites": [["Zr", "4a", 0, 0.75, 0.125], ["Ti", "4b", 0, 0.25, 0.375], ["N", "8e", 0, 0.25, 0.1305]], "relaxed_in": "r²SCAN", "starting_structure": "a calculated one from the Alexandria database"}, "values": {"unscreened_plasma_energy_of_free_electrons_eV": 7.51, "least_unscreened_plasma_energy_over_polarisations_eV": 7.16, "polarisation_of_plasmon_and_onset": "none, as they are those of the mean ε", "lowest_plasmon_eV": 15.37, "interband_onset_eV": null, "reflectance_percent": {"450 nm": 33, "550 nm": 64, "633 nm": 86, "650 nm": 88}, "permittivity_at_633_nm": {"ε1": -8.6, "ε2": 2.2}, "interband_ε2": {"0.5 eV": 13, "0.75 eV": 3.9, "1 eV": 2.0, "1.25 eV": 1.7, "1.5 eV": 1.4, "2 eV": 1.5, "3 eV": 2.4, "5 eV": 6.5}, "plasmonic_quality_−ε1/ε2_at_633_nm": 4.0, "colour_CIELAB": {"L*": 85, "a*": 6, "b*": 34, "C*": 34}, "sunlight_absorbed_by_an_opaque_piece_percent": 23, "daylight_through_a_10_nm_film_percent": 69, "width_of_hyperbolic_range_eV": 0.0, "absorption_of_a_small_sphere_in_water_um2_per_um3": {"400 to 700 nm": 50, "700 to 1350 nm": 1.3}, "mean_interband_ε2_from_800_to_2500_nm": 3.3}, "ground_state": {"method": "r²SCAN", "program": "dft", "energy_above_hull_meV_per_atom": 76, "magnetic_order": "none"}, "notes_on_the_results": {"notes": ["The free electrons' plasma energy is 7.51 eV (7.7 across c and 7.2 along c). The mean ε₁ first rises through zero at 2.94 eV, but with an ε₂ of 2.7 that is too damped to count as a plasmon. With such a loss a zero counts only if its width is under a fifth of its energy, and this one's width is 0.97 eV. The lowest zero that is sharp, or has little loss, is the plasmon at 15.37 eV.", "Up to 8 eV, the mean ε₂ of the transitions between bands has a local peak of 2.8 at 2.6 eV. It is already over 1 at 0.3 eV, the lowest energy that is looked at, so no onset is given. A clear window, in which it stays under 1 just above the plasmon, is looked for only where the plasmon lies under 5 eV.", "At 633 nm, depending on the polarisation, it reflects 84% across c and 89% along c, a contrast of 5 points.", "Between 0.5 and 5 eV, a small sphere of it in water absorbs with its most prominent peak at 2.29 eV, where its cross-section for each volume is 83 μm² per μm³ and ε is −3.4 + 2.9i for the polarisation that absorbs most. The sphere's plasmon needs ε₁ near −3.5 and a small ε₂.", "From 7.86 eV to 8 eV, the highest that is looked at, ε₁ is negative for one polarisation and positive for another, and that is the widest of several such stretches. But to count as hyperbolic it has to be larger in size than ε₂ in both, and no such range is 0.05 eV wide. Within that stretch it comes nearest at 7.99 eV, where ε is 2.3 + 8.6i across c and −0.87 + 8.2i along c.", "The remaining notes are on the crystal's structure and ground state.", "Another structure of this formula, one from the Materials Project in space group R-3m, lies 15 meV per atom below the crystal."]}, "run_times": {"this_property": ["r²SCAN single point with independent-particle optics (8 atoms, 800 k-points, 50 empty bands): 11 min on 4 vCPUs (AMD EPYC)."]}}